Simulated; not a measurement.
{"formula": "ZnP2S6", "space_group": "C2/c", "property": "point defect", "of": {"defect": "Li on Zn's site"}, "method": {"name": "r²SCAN supercell at one k-point, searched from several starting structures in PBEsol, corrected for its size, and set against HSE06's band edges", "program": "VASP 6.6.1, with our DFT code for the band edges and the permittivity, and pydefect 0.10.1 for the correction", "known_error": "Twenty-four acceptors' levels were 0.26 eV from measured ones on average, and mostly too deep, and localised holes were up to 0.8 eV too deep; formation energies were 0.5 eV off for Schottky and Frenkel pairs, nearly all in halides, and a like calculation of neutral oxygen vacancies was 0.8 eV off."}, "notes": ["Charges from +1 to −1 were calculated, in a supercell of 54 atoms whose images lie 11.2 Å apart. There, at one mean-value k-point, away from Γ, VASP relaxed eight defect structures with PBEsol, and then, with r²SCAN, the best at each charge that the defect held. A relaxation stops, often at its first step in the second functional, once it is predicted to gain under 4 meV more in the first or 8 meV in the second, and that gain is counted. One that runs out of steps may have up to 50 meV left. The size correction (after Kumagai and Oba) uses a static permittivity of 7.5 to 10.8 by axis.", "The remaining notes are on the crystal's structure and ground state.", "The gap in r²SCAN is typically 20 to 30% too narrow, by our tests."], "caution": "Some of these results are doubtful; see the notes after them.", "structure": {"cell": {"a": 12.508, "b": 12.54, "c": 5.671, "beta": 116.63}, "sites": [["Zn", "4e", 0, 0.2132, 0.25], ["P", "8f", 0.219, 0.4152, 0.3005], ["S", "8f", 0.1067, 0.0864, 0.5923], ["S", "8f", 0.1299, 0.2854, 0.1034], ["S", "8f", 0.1515, 0.44, 0.5793]], "relaxed_in": "r²SCAN", "starting_structure": "a calculated one from the Alexandria database"}, "values": {"host_band_gap_eV": 3.04, "stable_charges": [0, -1], "further_charges_may_be_stable": true, "transition_levels": [{"charges": "0/-1", "above_valence_band_eV": 0.66, "below_conduction_band_eV": 2.38, "kind": "hole localised at the defect"}], "formation_energy_with_fermi_level_at_valence_band_top_eV": {"0": 0.82, "-1": 1.48}, "formation_energy_with_fermi_level_in_mid_gap_eV": -0.04, "growth_for_these_energies": {"favours_the_defect": "most", "chemical_potentials_from_elements_at_0_K_eV": {"Li": -2.73, "Zn": -2.0}, "in_equilibrium_with": ["the phases into which the crystal would decompose, in its place", "solid P₄S₁₀ from the Materials Project", "solid Zn₄(P₂S₆)₃ from the Materials Project", "solid LiZnPS₄ from the Materials Project"]}, "unpaired_electrons": {"0": 1, "-1": 0}, "capture_of_a_carrier": {"charge_before": 0, "captures": "electron", "zero_phonon_line_eV": 2.38, "relaxation_energy_eV": 0.68, "mean_phonon_energy_meV": 37, "huang_rhys_factor": 18.5, "classical_barrier_to_nonradiative_capture_eV": 1.07, "emission_peak_if_radiative_eV": 1.7, "emission_width_at_300_K_eV": 0.48}}, "ground_state": {"method": "r²SCAN", "program": "our DFT code", "energy_above_hull_meV_per_atom": 45, "magnetic_order": "none"}, "notes_on_the_results": {"notes": ["Aligned by the mean electrostatic potential, HSE06's valence-band top lies 0.44 eV below r²SCAN's, and its conduction-band bottom 0.26 eV above r²SCAN's, whose gap is 2.35 eV with the supercell's settings. Unless it is said below, a deep level stays put while those edges move, so its depth changes by that edge's shift.", "At the level (0/−1) the hole is localised on a pair of S that were 3.37 Å apart. Its energy is taken from the orbital that it empties, in the distorted cell with that orbital filled, since r²SCAN would spread it out, and moves with the valence-band top from r²SCAN to HSE06. It isn't known whether the defect can turn positive, since no starting structure put a second hole into the first one's distortion.", "At a charge of −1, it has 4 S at 2.40 to 2.48 Å, where Zn had 4 S at 2.32 to 2.40 Å. At a charge of 0 the defect has the localised hole. It is shared by two S, which close from 3.37 to 3.06 Å and hold 44% and 41% of its orbital.", "These energies put the crystal 45 meV per atom above its competing phases of other formulas, so it is taken as level with them, which narrows the chemical potentials' range or fixes them.", "At a charge of 0 the defect can capture an electron from the conduction-band bottom, which frees 2.38 eV. The atoms then move, by 3.5 amu^½ Å in mass-weighted distance, and give 0.68 eV to phonons, so the emission peaks at 1.70 eV. Of that relaxation, 0.13 eV is the correction for the cell's size, mostly for the ions' polarisation beyond it. The motion and its forces are only those within the cell. By the forces that set off that motion, the phonons' mean energy is 37 meV, and so the Huang–Rhys factor is 18. That makes the band 0.37 eV wide at half its height in the cold, and 0.48 eV at 300 K. The two states' parabolas cross 1.1 eV up, which is the classical barrier to capture without light. Any error in HSE06's gap passes into these energies. Stiff modes rule the phonons' mean energy, so the Huang–Rhys factor is a lower bound. The electron is taken from its band's edge, though by this method it first traps itself in this crystal, by 0.64 eV, which would lower the zero-phonon line by as much. In our tests in GaN, this method's emission peaks were 0.15 to 0.9 eV too low.", "With the Fermi level less than 1.56 eV below the conduction-band bottom its energy is below zero, so it would form until it had pushed the Fermi level back.", "Only the nearest neighbours are listed, so longer bonds may be left out. HSE06 often makes so wide a gap too narrow, by a few tenths of an eV or, in the widest, by over 2 eV, so levels may lie further from one edge or both than is given, and one just inside the true gap may be missed. The edges' error also passes into the formation energies of charged states, and of those with a shallow or localised carrier."]}, "run_times": {"this_property": ["Our DFT code, r²SCAN single point (18 atoms, 24 k-points): 16 s on 4 vCPUs (Intel Xeon).", "Our DFT code, HSE06 single point with band energies (18 atoms, 24 k-points, bands at 3 k-points): 69 s on 16 vCPUs (AMD EPYC).", "Our DFT code, r²SCAN single point with band energies (18 atoms, 45 k-points, bands at 4 k-points): 18 s on 4 vCPUs (Intel Xeon).", "Our DFT code, r²SCAN DFPT Γ-point phonons, permittivity and Born charges with their ground state (18 atoms, 45 k-points, further k-points of its own for the field's response): 35 s on 16 vCPUs (AMD EPYC).", "pydefect, finite-size charge corrections, 15 runs: 2 to 3 s each on 4 vCPUs (AMD EPYC), summing to 32 s.", "Its runs, timed or not, include those on the perfect crystal, and any on an element, but not those behind its hull of competing phases."]}}